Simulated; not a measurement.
{"formula": "BaPdF4", "space_group": "I4/mcm", "property": "electric field gradients and quadrupole couplings", "method": {"name": "r²SCAN", "program": "dft", "known_error": "In our tests on 74 crystals, 83 quadrupole couplings of various elements lay typically 10% from the measured ones, and within 25% four times in five, though small ones can be far off."}, "notes": ["The gradients are for atoms at rest. Vzz is the tensor's principal value of largest size. A coupling is the size of eQVzz/h, for the isotope's tabulated quadrupole moment Q (Stone, IAEA, INDC(NDS)-0833, 2021).", "The remaining notes are on the crystal's structure and ground state.", "In our tests on compounds of Rh, Ir, Pd, Pt or Au with oxygen or a halogen, the gap in r²SCAN was typically 30 to 50% narrower than HSE06's, which may itself be too wide."], "values": {"sites": {"Ba": {"Vzz_1e21_V_per_m2": 9.64, "asymmetry": 0.0, "Vzz_axis": "along c", "isotope": "137Ba", "quadrupole_coupling_size_MHz": 55.0, "highest_NQR_line_MHz": 27.5}, "Pd": {"Vzz_1e21_V_per_m2": null}, "F": {"Vzz_1e21_V_per_m2": 13.6, "asymmetry": 0.18}}}, "structure": {"cell": {"a": 6.182, "c": 10.875}, "sites": [["Ba", "4a", 0, 0, 0.25], ["Pd", "4d", 0, 0.5, 0], ["F", "16l", 0.1611, 0.6611, 0.128]], "relaxed_in": "r²SCAN", "starting_structure": "a calculated one from the Materials Project"}, "ground_state": {"method": "r²SCAN", "program": "dft", "energy_above_hull_meV_per_atom": 0, "magnetic_order": "none"}, "notes_on_the_results": {"notes": ["In 10²¹ V/m², Vzz comes out as −30.3 (asymmetry 0.01) at Pd. That isn't given as a value, since it's what is left of large parts that cancel, on which our codes have disagreed."]}, "run_times": {"this_property": ["r²SCAN single point with electric field gradients (12 atoms, 200 k-points): 5 s on 4 vCPUs (AMD EPYC)."]}}